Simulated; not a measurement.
{"step": "O2* → 2 O*", "covered_by": "O*, 10 in the cell, or 9.9 a nm²", "face": "Rh(111)", "about": "Part of a network of reactions for the thermal atomic layer deposition of Rh on itself. The slab was cut from the crystal at rev-vdW-DF2's lattice (a = 3.811 Å), and is 6.6 Å thick, with its lowest 50% of atoms held. In rev-vdW-DF2's tests of this slab with Cl, CO and an adatom, a finer k-mesh than the energies' moved an energy of adsorption by up to 0.01 eV (0.6%), a wider cell (where the site was the same) by 0.04 eV (2.1%), and more held layers by 0.06 eV (3.0%), where the percentages are of those energies' mean size. The clean slab has no moment in rev-vdW-DF2, but r²SCAN+rVV10 has a magnetic state that is 3 meV an atom lower, which isn't used.", "method": "Plane-wave PAW DFT in our DFT code. rev-vdW-DF2 made the structures and vibrations, from starts that learned potentials proposed, and r²SCAN+rVV10, optB88-vdW and RPBE are single points on those structures. optB88-vdW is close kin to rev-vdW-DF2, so their agreement shows little. RPBE has no dispersion, so it binds large fragments too weakly, to the slab and to each other. A star marks what is adsorbed. Energies are electronic, with no zero-point energy unless they say so. PET-MAD ran with D3 dispersion. The slab is Rh64, with its lowest 32 atoms held, in a cell of 1.01 nm² by 22.5 Å, with a dipole correction. Its k-mesh is 2×2 shifted for structures and 3×3 shifted for energies, which are extrapolated from a Gaussian smearing of 0.2 eV. Each energy had a search for lower electronic states. rev-vdW-DF2's also tested for a magnet, and the other methods have spin only where it found one. In a bond or a structure the slab's atoms are marked (s) and the layer's (l), and z is from the slab's highest atom under the layer alone. Atoms count as bonded within 1.22 times the sum of their covalent radii plus 0.1 Å, and hollows of different stacking aren't told apart. Wavenumbers are with the slab held still, so by the reduced mass the stretch of a bond to one of its atoms is too low, by up to about half where that atom is much the lighter. The layer is held still too, so the stretch of a heavy atom's bond to one of its light atoms can be several times too low. The layer's copies are spectators, and whatever the equation names is added to them. Every structure has that same count, which stay whole on the slab but are arranged anew, and its energy is taken against the layer alone, as its own search arranged it, which needn't be the lowest way. What is added can squeeze the spectators into the rest of a small cell, which can cost more than on a wide face at this coverage. Only a metal atom that is added, bare or in a complex, may bond to spectators, and not if one of its ligands is their like. Any other bond to one counts as another species, and so as another step. Whether such a layer would form, or last at a process's temperature, isn't tested here. Each reactant and product is at its lowest found, in a cell of its own with the whole layer. But O2* was sought by landing the free molecule, so a lower form may lie behind a barrier. A path may pass through such a form, and the values still count from the given one.", "the_layer_alone_in_rev-vdW-DF2": {"copies_by_their_bonds": {"O to 3 Rh": 10}}, "search": "The learned potential PET-MAD began 18 scans and 40 guesses with the bonds half made, tried tops in 112 further arrangements of the spectators, and refined the lowest. DFT tried 3 of its lowest paths, and a lower one may exist. Moves between sites, of the spectators too, are taken to be faster than the step.", "known_errors": ["Against 15 barriers of small molecules on Ru, Rh, Ir and NiAl, derived from measurements (three are those of functionals that match molecular beams, one of them RPBE), the mean absolute error was 0.41 eV (46% of the mean size) in rev-vdW-DF2, 0.50 (55%) in r²SCAN+rVV10, 0.35 (39%) in optB88-vdW and 0.16 (18%) in RPBE. On average rev-vdW-DF2 put the 7 from the gas 0.56 eV (77%) too low, the 5 splittings on the surface 0.29 eV (31%) too low and the 3 recombinations 0.28 eV (22%) too high. In rev-vdW-DF2, 29 differences between them of over 0.2 eV (0.87 on average) were 58% off, and 86% had the right sign. So rev-vdW-DF2 missed our pass mark (0.2 eV and 25%, with differences under 50% off and 85% right in sign). RPBE met it. Trends between faces are barely tested. No measured case had a halogen, a precursor or a large ligand, or was on Mo or a silicide.", "That check is of clean faces. Among spectators only two values were checked, water's binding among O on Ru and CO's barrier to burning among O on Rh (with 0.44 of a layer, against the measured 0.5), and the mean absolute error was 0.18 eV (20% of the mean size) in rev-vdW-DF2, 0.33 (37%) in r²SCAN+rVV10, 0.18 (21%) in optB88-vdW and 0.27 (30%) in RPBE. These are too few for a pass.", "A lower arrangement may exist. A fragment that is no step's reactant has seldom had such a start.", "Of 161 random states and tops on covered faces, a search twice as long from another seed found one lower by over 0.1 eV for 29 (18%), by 1.12 eV at most, and only a higher one for 25. It found one for 1 of the 2 that had none.", "In 14 random cases with no spin in the narrower cells, VASP's r²SCAN+rVV10 gave the saddles' heights over their two ends within 0.008 eV of this program's on average (1.0% of their mean size), and 0.04 eV at worst."], "outcome": "The top is a saddle that was converged on DFT's forces, with a negative curvature along its mode. DFT relaxations from its two sides gave the structures before and after it. Those could stop at 0.05 eV/Å, so either may be a shelf and no true minimum.", "top_above_the_reactants_eV": {"covered": {"rev-vdW-DF2": 0.58, "r²SCAN+rVV10": 0.62, "optB88-vdW": 0.59, "RPBE": 0.73, "range": "0.15 eV, 24% of their mean size (0.04 eV without RPBE)"}, "clean": {"rev-vdW-DF2": 0.09, "r²SCAN+rVV10": 0.15, "optB88-vdW": 0.08, "RPBE": 0.11}}, "top_above_the_free_molecule_eV": {"covered": {"rev-vdW-DF2": 0.17, "r²SCAN+rVV10": 0.33, "optB88-vdW": 0.16, "RPBE": 1.09, "range": "0.93 eV, 213% of their mean size (0.17 eV without RPBE)", "signs": "agree"}, "clean": {"rev-vdW-DF2": -1.61, "r²SCAN+rVV10": -1.56, "optB88-vdW": -1.66, "RPBE": -0.81}}, "top_above_the_products_eV": {"covered": {"rev-vdW-DF2": 2.23, "r²SCAN+rVV10": 2.76, "optB88-vdW": 2.14, "RPBE": 1.88, "range": "0.88 eV, 39% of their mean size (0.62 eV without RPBE)"}, "clean": {"rev-vdW-DF2": 2.81, "r²SCAN+rVV10": 3.08, "optB88-vdW": 2.8, "RPBE": 2.69}}, "reaction_energy_eV": {"covered": {"rev-vdW-DF2": -1.65, "r²SCAN+rVV10": -2.13, "optB88-vdW": -1.55, "RPBE": -1.15, "range": "0.98 eV, 60% of their mean size (0.58 eV without RPBE)", "signs": "agree"}, "clean": {"rev-vdW-DF2": -2.72, "r²SCAN+rVV10": -2.93, "optB88-vdW": -2.72, "RPBE": -2.58}}, "rise_of_the_top_from_the_clean_face_eV": {"rev-vdW-DF2": 1.78, "r²SCAN+rVV10": 1.89, "optB88-vdW": 1.81, "RPBE": 1.9, "range": "0.12 eV, 7% of their mean size (0.11 eV without RPBE)", "signs": "agree"}, "rates": {"about": "By transition-state theory, at kT/h over the highest in free energy of the top and the two sides, with no tunnelling, diffusion or count of equivalent paths. Where two fragments meet, a constant is per site, and is to be multiplied by both coverages. The adsorbate's atoms vibrate harmonically on a rigid slab, with imaginary modes and those under 50 cm⁻¹ raised to that, which understates the entropy of what is loosely bound. They leave out the layer's own vibrations and the entropy of its arrangements.", "°C": [200, 300, 400], "forward": {"rev-vdW-DF2_zero_point_change_to_the_top_eV": -0.03, "rev-vdW-DF2_prefactor_over_the_top_at_300_°C_per_s": "5.2e+12", "log10_rate_constant_per_s": {"rev-vdW-DF2": [6.8, 7.9, 8.6], "r²SCAN+rVV10": [6.4, 7.5, 8.3], "optB88-vdW": [6.8, 7.8, 8.6], "RPBE": [5.2, 6.6, 7.5], "range": [1.6, 1.3, 1.1], "range_without_RPBE": [0.4, 0.4, 0.3]}}, "backward": {"rev-vdW-DF2_zero_point_change_to_the_top_eV": -0.05, "rev-vdW-DF2_prefactor_over_the_top_at_300_°C_per_s": "2.0e+13", "log10_rate_constant_per_s": {"rev-vdW-DF2": [-10.0, -5.9, -3.0], "r²SCAN+rVV10": [-15.6, -10.5, -6.9], "optB88-vdW": [-9.0, -5.1, -2.3], "RPBE": [-6.2, -2.8, -0.3], "range": [9.4, 7.7, 6.6], "range_without_RPBE": [6.6, 5.4, 4.6]}}, "from_the_gas": {"about": "Of an ideal gas that is trapped at every collision, and then either leaves or takes this step, on 15 sites a nm². It assumes a free way to where the path begins, which may be a ready hole in the layer, so the real chance may be orders of magnitude lower.", "collisions_per_site_and_s_at_10_Pa": [14000.0, 13000.0, 12000.0], "log10_chance_per_collision_if_the_way_in_is_free": {"rev-vdW-DF2": [-6.1, -5.7, -5.3], "r²SCAN+rVV10": [-7.8, -7.1, -6.5], "optB88-vdW": [-6.0, -5.6, -5.3], "RPBE": [-15.9, -13.8, -12.2], "range": [9.9, 8.2, 6.9], "range_without_RPBE": [1.8, 1.5, 1.2]}}}, "in_rev-vdW-DF2": {"apart": {"O2*": "O to 1 Rh (×2)", "O*": "O to 3 Rh"}, "along_the_path": {"before": {"eV_against_the_top_on_the_structures_mesh": -0.35, "parting_O1–O2_Å": 1.38, "bonded": "O to 2 Rh; O to 1 Rh"}, "top": {"eV_against_the_top_on_the_structures_mesh": 0.0, "parting_O1–O2_Å": 1.81, "bonded": "O to 2 Rh; O to 1 Rh"}, "after": {"eV_against_the_top_on_the_structures_mesh": -0.94, "parting_O1–O2_Å": 3.02, "bonded": "O to 3 Rh; O to 1 Rh"}}, "at_the_top": {"bonds_to_the_slab_Å": {"O1–Rh(s)": [1.98, 1.99], "O2–Rh(s)": [1.82]}, "bader_charge_e": -0.87, "bader_charges_e": {"O1": -0.46, "O2": -0.41}, "work_function_eV": {"the_layer_alone": 6.58, "with_it": 6.84}, "wavenumbers_cm-1": "341i 186 252 355 523 597", "to_the_nearest_spectators_Å": ["O1–O(l) 2.82", "O1–O(l) 2.82", "O2–O(l) 3.28"], "structure_Å": "O1 0.00 0.00 1.45; O2 0.00 1.80 1.61; Rh(s) 1.28 -0.09 -0.07; Rh(s) -1.27 -0.10 -0.07; Rh(s) 0.00 2.21 -0.17; O(l) 2.63 -0.95 1.10; O(l) -2.62 -0.95 1.09; O(l) 2.61 3.73 1.11"}}, "notes": ["In RPBE the reactant lies above the free molecule at this structure, so barriers and rates from that state mean little there."], "doubts": ["The barrier to getting through the layer from the gas has no estimate here, and may be what limits this step.", "Some of these results are doubtful; see the notes after them."], "notes_on_the_results": {"doubts": ["In rev-vdW-DF2 1 of 3 starts of O2* on the clean face didn't stay as they were. The lowest of those became 2 O*, 2.59 eV below the given state, which may be short-lived."]}, "run_times": ["a search for a fragment's layers with the learned potential PET-MAD (84 atoms): 712 s on 16 vCPUs (AMD EPYC).", "anneals by molecular dynamics, and relaxations with a learned potential, and not DFT (74 atoms): 93 s on one shared H100.", "relaxations with a learned potential, and not DFT (74 atoms): 2 s on one shared H100.", "rev-vdW-DF2 relaxation of a slab in our DFT code, 5 runs (74 atoms): 32 to 56 s each on 16 vCPUs (AMD EPYC).", "rev-vdW-DF2 single point on a slab in our DFT code, with a search for lower electronic states, 3 runs (74 to 76 atoms): 22 to 485 s each on 16 vCPUs (AMD EPYC, Intel Xeon).", "a search for a fragment's poses with the learned potential PET-MAD (66 atoms): 126 s on 16 vCPUs (AMD EPYC).", "a search for a step's saddles with the learned potential PET-MAD, 2 runs (66 to 76 atoms): 215 to 493 s each on 16 vCPUs (AMD EPYC).", "a search for a fragment's poses among spectators with the learned potential PET-MAD (76 atoms): 114 s on 16 vCPUs (Intel Xeon).", "rev-vdW-DF2 search for a saddle and its ends in our DFT code, with the learned potential PET-MAD choosing the steps (76 atoms): 690 s on 16 vCPUs (AMD EPYC).", "r²SCAN+rVV10 single point on a slab in our DFT code, with a search for lower electronic states, 2 runs (74 to 76 atoms): 106 to 145 s each on 16 vCPUs (AMD EPYC).", "optB88-vdW single point on a slab in our DFT code, with a search for lower electronic states, 2 runs (74 to 76 atoms): 52 to 62 s each on 16 vCPUs (AMD EPYC).", "RPBE single point on a slab in our DFT code, with a search for lower electronic states, 2 runs (74 to 76 atoms): 33 to 80 s each on 16 vCPUs (AMD EPYC, Intel Xeon).", "rev-vdW-DF2 force constants of an adsorbate by finite differences in our DFT code (76 atoms): 167 s on 16 vCPUs (AMD EPYC)."]}